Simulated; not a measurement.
{"formula": "Cr3(PO4)2", "space_group": "P-1", "property": "band gap", "method": {"name": "HSE06, without phonons or spin–orbit coupling", "program": "dft", "known_error": "In our tests on 44 magnetic insulators of 3d metals, HSE06 missed the measured gap, mostly an edge of absorption, by 0.7 eV on average, and was usually too wide."}, "notes": ["Whether the gap is direct is judged in the zone of the magnetic cell, which is twice as large as the crystal's primitive cell and folds its bands.", "Excitations within a partly filled d shell can absorb light far below this gap.", "The remaining notes are on the crystal's structure and ground state.", "r²SCAN+U can choose the wrong magnetic order, or give one to a crystal that really has none."], "structure": {"cell": {"a": 4.929, "b": 5.5, "c": 6.355, "alpha": 74.17, "beta": 87.67, "gamma": 69.36}, "sites": [["Cr", "1a", 0, 0, 0], ["Cr", "2i", 0.273, 0.2164, 0.3205], ["P", "2i", 0.3615, 0.3393, 0.7826], ["O", "2i", 0.1626, 0.6214, 0.6638], ["O", "2i", 0.2336, 0.2309, 0.0019], ["O", "2i", 0.3332, 0.6674, 0.1704], ["O", "2i", 0.3714, 0.1385, 0.6459]], "relaxed_in": "r²SCAN+U (U = 1 eV on Cr)", "starting_structure": "a calculated one from the Open Quantum Materials Database"}, "values": {"band_gap_eV": 4.34, "gap_type": "indirect", "least_direct_gap_eV": 4.5, "sizes_of_the_largest_moments_within_atomic_spheres_μB": {"Cr": 3.12}}, "ground_state": {"method": "r²SCAN+U", "program": "dft", "energy_above_hull_meV_per_atom": 40, "band_gap_eV": 2.65, "magnetic_order": "antiferromagnetic"}, "run_times": {"this_property": ["HSE06 single point with band energies (26 atoms, 30 k-points, bands at 8 k-points, spin-polarised): 63 s on 16 vCPUs (AMD EPYC)."]}}